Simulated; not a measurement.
{"formula": "BiGaHfO5", "space_group": "C2/c", "property": "phonon spectrum", "method": {"name": "harmonic phonons by finite displacements in r²SCAN", "program": "Our DFT code for the forces and phonopy 4.13 for the interpolation, with our own scripts for the force constants and sums", "known_error": "In our tests of r²SCAN, 11 of 136 crystals with a measured structure had an imaginary mode, and in 7 crystals whose lowest mode was at 20i to 73i cm⁻¹, VASP's lay within 9 cm⁻¹ of it."}, "notes": ["The force constants are from frozen waves at 6 distinct wavevectors, on a superlattice that is at least 11 Å across.", "The LO–TO splitting is from Born charges and ε∞ found by perturbation theory in our DFT code with r²SCAN.", "The zone's boundary is listed only where a wave doubles the cell.", "The dispersion's lines are in the reciprocal axes of the conventional cell, and run from Γ up to the wave that doubles the primitive cell. A point with * is interpolated, which is least sure for the lowest branches, and can make a real mode imaginary. At ζ = 0 the longitudinal modes have their shift for that direction. A mode with * that lies below the lowest calculated one may be the interpolation's own error.", "A negative frequency is an imaginary one.", "Wavevectors q are in the reciprocal axes of the conventional cell. After ≡ comes the shortest equivalent one.", "The vibrations are calculated without spin–orbit coupling, which can shift them with such heavy atoms.", "The remaining notes are on the crystal's structure and ground state.", "With spin–orbit coupling a gap in r²SCAN is usually too narrow, so it needn't be nearer the real one than the gap without."], "caution": "Some of these results are doubtful; see the notes after them.", "structure": {"cell": {"a": 6.813, "b": 9.294, "c": 7.462, "beta": 113.07}, "sites": [["Bi", "4e", 0, 0.3276, 0.25], ["Ga", "4e", 0, 0.678, 0.25], ["Hf", "4a", 0, 0, 0], ["O", "4e", 0, 0.0882, 0.25], ["O", "8f", 0.1156, 0.2067, 0.6142], ["O", "8f", 0.1847, 0.4446, 0.9284]], "relaxed_in": "r²SCAN", "starting_structure": "a calculated one from the Alexandria database"}, "values": {"has_imaginary_modes": true, "most_imaginary_frequency_cm-1": -109, "most_imaginary_at": "Γ", "highest_frequency_cm-1": 809, "optical_frequencies_at_gamma_cm-1": [-109, -97, -52, -38, 44, 88, 89, 115, 123, 144, 145, 153, 155, 173, 186, 190, 202, 214, 230, 232, 242, 266, 291, 292, 312, 326, 343, 350, 372, 373, 381, 425, 426, 466, 511, 547, 603, 621, 622, 658, 666, 666, 735, 778, 801], "frequencies_at_zone_boundary_cm-1": {"q = (1, 0, 0) ≡ (0, 1, 0)": [-89, -82, -43, 36, 40, 47, 85, 111, 114, 121, 121, 125, 129, 143, 171, 175, 180, 202, 206, 214, 229, 236, 241, 254, 257, 259, 274, 292, 312, 355, 360, 362, 391, 408, 409, 461, 497, 526, 540, 626, 627, 651, 655, 672, 714, 732, 781, 796], "q = (1/2, 1/2, 1/2)": [-88, -68, -21, 38, 54, 74, 79, 95, 101, 106, 125, 132, 141, 157, 158, 170, 180, 188, 195, 206, 220, 220, 232, 238, 246, 274, 290, 291, 348, 354, 368, 369, 380, 408, 422, 437, 494, 502, 606, 626, 628, 634, 656, 663, 706, 733, 787, 792], "q = (1/2, 1/2, 0)": [-76, -54, -45, 24, 44, 53, 64, 96, 114, 116, 121, 130, 139, 145, 160, 177, 179, 181, 183, 206, 214, 230, 233, 244, 261, 264, 285, 302, 344, 361, 364, 371, 381, 406, 409, 467, 500, 508, 546, 616, 629, 649, 652, 654, 728, 744, 761, 809], "q = (1, 0, 1/2) ≡ (0, 1, 1/2)": [-70, -70, 17, 17, 62, 62, 114, 114, 119, 119, 122, 122, 138, 138, 158, 158, 182, 182, 213, 213, 235, 235, 238, 238, 265, 265, 299, 299, 321, 321, 368, 368, 386, 386, 426, 426, 502, 502, 617, 617, 632, 632, 660, 660, 726, 726, 786, 786], "q = (0, 0, 1/2)": [-25, -25, 26, 26, 41, 41, 74, 74, 103, 103, 117, 117, 135, 135, 154, 154, 181, 181, 205, 205, 226, 226, 255, 255, 276, 276, 308, 308, 328, 328, 379, 379, 395, 395, 406, 406, 490, 490, 606, 606, 633, 633, 663, 663, 724, 724, 788, 788]}, "dispersion_cm-1": {"(ζ, 0, 0)": {"ζ = 0": [-97, -74, -52, -38, 0, 0, 0, 68, 88, 89, 123, 124, 144, 153, 154, 159, 173, 186, 202, 214, 230, 231, 232, 266, 291, 292, 301, 312, 329, 343, 372, 373, 381, 425, 426, 452, 466, 511, 548, 621, 622, 638, 658, 666, 730, 735, 778, 801], "ζ = 1/2*": [-69, -55, -37, 40, 43, 64, 87, 90, 102, 107, 122, 132, 144, 147, 164, 165, 184, 193, 194, 206, 209, 221, 231, 245, 259, 271, 284, 307, 348, 356, 359, 374, 385, 392, 415, 455, 496, 516, 547, 622, 630, 642, 653, 655, 729, 741, 762, 809], "ζ = 1": [-89, -82, -43, 36, 40, 47, 85, 111, 114, 121, 121, 125, 129, 143, 171, 175, 180, 202, 206, 214, 229, 236, 241, 254, 257, 259, 274, 292, 312, 355, 360, 362, 391, 408, 409, 461, 497, 526, 540, 626, 627, 651, 655, 672, 714, 732, 781, 796]}, "(0, ζ, 0)": {"ζ = 0": [-108, -97, -38, 0, 0, 0, 44, 80, 88, 89, 115, 123, 145, 150, 153, 155, 186, 190, 202, 214, 226, 230, 242, 247, 266, 292, 312, 326, 340, 350, 354, 372, 381, 425, 426, 432, 503, 511, 547, 603, 622, 658, 666, 666, 707, 737, 778, 801], "ζ = 1/3*": [-115, -84, -44, 34, 52, 66, 66, 81, 84, 90, 113, 117, 142, 149, 151, 160, 181, 202, 203, 212, 222, 236, 244, 246, 267, 284, 302, 319, 335, 346, 350, 369, 381, 409, 424, 452, 508, 514, 545, 606, 625, 656, 660, 671, 710, 734, 780, 800], "ζ = 1/2*": [-112, -80, -42, 41, 60, 67, 73, 89, 92, 108, 112, 115, 137, 145, 157, 168, 179, 203, 209, 210, 218, 228, 247, 248, 267, 279, 292, 304, 336, 344, 351, 365, 382, 406, 422, 458, 508, 518, 543, 610, 628, 655, 656, 672, 712, 732, 782, 799], "ζ = 1": [-89, -82, -43, 36, 40, 47, 85, 111, 114, 121, 121, 125, 129, 143, 171, 175, 180, 202, 206, 214, 229, 236, 241, 254, 257, 259, 274, 292, 312, 355, 360, 362, 391, 408, 409, 461, 497, 526, 540, 626, 627, 651, 655, 672, 714, 732, 781, 796]}, "(0, 0, ζ)": {"ζ = 0": [-97, -52, -38, 0, 0, 0, 33, 49, 88, 89, 123, 126, 144, 145, 153, 167, 173, 186, 202, 214, 230, 232, 241, 264, 266, 291, 292, 312, 342, 343, 372, 373, 381, 388, 425, 426, 466, 511, 591, 621, 622, 635, 658, 666, 708, 735, 778, 801], "ζ = 1/4*": [-76, -41, -30, 19, 40, 50, 51, 63, 79, 94, 117, 131, 138, 140, 155, 165, 170, 189, 206, 210, 226, 228, 246, 263, 267, 287, 295, 312, 334, 338, 374, 376, 387, 391, 417, 418, 474, 505, 595, 615, 628, 636, 660, 665, 713, 733, 780, 797], "ζ = 1/2": [-25, -25, 26, 26, 41, 41, 74, 74, 103, 103, 117, 117, 135, 135, 154, 154, 181, 181, 205, 205, 226, 226, 255, 255, 276, 276, 308, 308, 328, 328, 379, 379, 395, 395, 406, 406, 490, 490, 606, 606, 633, 633, 663, 663, 724, 724, 788, 788]}}, "density_of_states": {"bin_width_cm-1": 50, "percent_of_modes": [4, 8, 11, 10, 11, 7, 5, 8, 5, 3, 3, 1, 7, 4, 4, 3, 1], "percent_imaginary": 6.1}, "mean_frequency_cm-1": null, "zero_point_energy_meV_per_atom": null, "vibrational_entropy_J_per_K_mol_atoms": null, "isochoric_heat_capacity_J_per_K_mol_atoms": null}, "ground_state": {"method": "r²SCAN", "program": "our DFT code", "energy_above_hull_meV_per_atom": 80, "magnetic_order": "none"}, "notes_on_the_results": {"notes": ["There are imaginary modes at 6 of the 6 wavevectors that were calculated. The lowest calculated mode is 109i cm⁻¹ at Γ. It has 46% of its kinetic energy on Bi and 39% on O. O moves furthest. So the crystal would distort at 0 K, unless zero-point motion prevents it. Heat can make such a structure stable, which harmonic phonons can't show.", "The optical frequencies at Γ are without the shift of the longitudinal modes, which takes none above the highest.", "The sums over the modes don't count as values, since they need every mode to be real. With every imaginary mode, which is 6.1% of all, taken as a real one of the same size, the sums over the zone give a mean frequency of 318 cm⁻¹, a zero-point energy of 59.1 meV per atom, and at 298 K an entropy of 25.2 and a heat capacity of 19.8 J/(K·mol of atoms). The lowest gap in the spectrum runs from 526 to 540 cm⁻¹.", "The remaining notes are on the crystal's structure and ground state.", "Without spin–orbit coupling, a wide gap in r²SCAN of an oxide of Bi is typically within about 10% of the measured edge of absorption."]}, "run_times": {"this_property": ["Our DFT code, r²SCAN single point (16 atoms, 128 k-points): 24 s on 4 vCPUs (AMD EPYC).", "Our DFT code, r²SCAN single point, 121 runs: from 12 s (16 atoms, 128 k-points) to 45 s (32 atoms, 64 k-points) on 16 vCPUs (AMD EPYC), summing to 58 min.", "Our DFT code, r²SCAN DFPT permittivity and Born charges with their ground state (16 atoms, 84 k-points, further k-points of its own for the field's response): 28 s on 16 vCPUs (AMD EPYC).", "phonopy, phonon spectrum and thermal properties from given force constants (16 atoms): 5 s on 4 vCPUs (AMD EPYC).", "phonopy, phonon density of states from given force constants (16 atoms): 3 s on 4 vCPUs (AMD EPYC).", "phonopy, phonon dispersion from given force constants (16 atoms): 2 s on 4 vCPUs (AMD EPYC).", "Together these used 16 vCPU-hours."]}}